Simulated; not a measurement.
{"formula": "TbMnO3", "space_group": "Pnma", "property": "relaxed structure and ground state", "method": {"name": "rVV10", "program": "VASP 6.6.1", "in_general": "The crystal is relaxed with density functional theory in VASP, a plane-wave PAW code, using rVV10, a nonlocal van der Waals functional, with spin. DFT starts from a learned potential's guess (PET-MAD or PET-OMat) where that lies near the starting structure, and from the starting structure too where the guess goes far. A few collinear magnetic orders are tried wherever a moment survives, and the relaxation keeps the starting symmetry unless such an order lowers it. All this is at 0 K, for perfectly ordered crystals, without zero-point energy, spin–orbit coupling or a Hubbard U. VASP gives the energies, forces and stresses, and our own optimiser moves the atoms and the cell, with the stress corrected for the finite cutoff.", "caveats": ["Holding 4f in the core can leave false steps in formation energy against La and Lu, which keep it in the valence. We haven't measured them in rVV10. A frozen 4f shell overstates the lanthanides' contraction. In our r²SCAN tests against measured cells, insulators' volumes were typically 2% too large with Pr or Nd and 1 to 2% too small with Dy to Tm, against 0.5% too large with Y, La or Lu.", "Tb's filled 4f level can really lie above the anions' bands, and narrow the gap greatly. Tb₂O₃'s measured optical gap is 3.8 eV (quoted by Gillen et al., arXiv:1208.0503), while in our test HSE06 gave 5.1 with that shell frozen.", "This functional's exchange is a GGA's, which makes a magnetic insulator's gap far too narrow, or closes it. In our test rev-vdW-DF2 gave NiCl₂ 1.0 eV, where HSE06 gave 4.2.", "Our PAW files hold the 4f electrons of Tb in the core, as those of a trivalent ion, so its 4f moments and levels are left out unless a method treats that shell by name."]}, "notes": ["Tb is calculated as trivalent, with its 4f electrons held in the core, so their moment and levels are left out.", "This functional's exchange is a GGA's, which makes a magnetic insulator's gap far too narrow, or closes it. In our test rev-vdW-DF2 gave NiCl₂ 1.0 eV, where HSE06 gave 4.2."], "values": {"volume_Å3_per_atom": 11.7, "density_g_per_cm3": 7.43, "formation_energy_eV_per_atom": -2.854, "band_gap_eV": 0.6, "least_direct_gap_eV": 0.71, "magnetic_order_without_4f_moments": "antiferromagnetic", "net_spin_moment_without_4f_moments_μB_per_formula_unit": 0.0, "largest_atomic_spin_moment_without_4f_moments_μB": 3.0}, "structure": {"cell": {"a": 5.941, "b": 7.413, "c": 5.315}, "sites": [["Tb", "4c", 0.0861, 0.25, 0.4814], ["Mn", "4a", 0, 0, 0], ["O", "4c", 0.4661, 0.25, 0.6095], ["O", "8d", 0.1723, 0.5523, 0.7014]], "relaxed_in": "rVV10", "starting_structure": "a measured one from the Crystallography Open Database", "before_relaxation": {"space_group": "Pnma", "cell": {"a": 5.856, "b": 7.401, "c": 5.302}, "sites": [["Tb", "4c", 0.081, 0.25, 0.4836], ["Mn", "4a", 0, 0, 0], ["O", "4c", 0.4694, 0.25, 0.6083], ["O", "8d", 0.1733, 0.5523, 0.7085]]}}, "measured": ["Measured at an unlisted temperature: a = 5.856 Å, b = 7.401 Å and c = 5.302 Å (Blasco et al., Physical Review B 62, 5609, 2000; COD 1525688). The relaxed volume is 1.9% larger. In the measured cell, the relaxed fractional coordinates put every atom within 0.04 Å of its measured place."], "notes_on_the_results": {"notes": ["Relaxed TbMnO₃: space group Pnma, 20 atoms in the primitive cell, 11.70 Å³ per atom, 7.43 g/cm³", "Neighbours: Tb has 8 O at 2.29 to 2.58 Å [1 more O at 3.22 Å]. Mn has 6 O (2 at 1.93, 2 at 1.95 and 2 at 2.26 Å) [MnO₆ octahedron, uneven bonds, angles 86 to 94°]. O1 has 2 Mn at 1.95 Å (143° apart) and 2 Tb at 2.29 and 2.36 Å. O2 has 2 Mn at 1.93 and 2.26 Å and 3 Tb (1 at 2.33, 1 at 2.53 and 1 at 2.58 Å). The shortest Tb–Mn distance is 3.08 Å, Mn–Mn 3.71 Å and Tb–Tb 3.85 Å.", "Formation energy: −2.854 eV per atom, from hcp Tb (space group P6_3/mmc), antiferromagnetic γ-Mn (space group I4/mmm, not its usual form) and O₂ molecules.", "Holding 4f in the core can leave false steps in formation energy against La and Lu, which keep it in the valence. We haven't measured them in rVV10. A frozen 4f shell overstates the lanthanides' contraction. In our r²SCAN tests against measured cells, insulators' volumes were typically 2% too large with Pr or Nd and 1 to 2% too small with Dy to Tm, against 0.5% too large with Y, La or Lu. Tb's filled 4f level can really lie above the anions' bands, and narrow the gap greatly. Tb₂O₃'s measured optical gap is 3.8 eV (quoted by Gillen et al., arXiv:1208.0503), while in our test HSE06 gave 5.1 with that shell frozen.", "Magnetism: antiferromagnetic, with no net moment. Spins are opposed in all of the Mn–Mn pairs at 3.71 Å and in half at 3.99 Å. The spins form (120) layers 1.6 Å apart, two up and two down. The pairs that O bridges at over 140° are Mn–O–Mn at 3.71 Å (143°), all opposed; and Mn–O–Mn at 3.99 Å (145°), half opposed. The moments within atomic spheres, whose radii are about 0.4 of each atom's shortest bond and so grow with it, are Mn ±3.00; O2 ±0.06 and 0.00 μB. Tb's 4f moment is left out, since its 4f electrons are held in the core.", "This is the lowest state found from 17 collinear starts. On the structure relaxed from parallel spins, rougher runs with fewer k-points give the states these energies in meV per Mn, by the share of Mn–Mn pairs that are opposed: this order (all at 3.73 Å, half at 3.99 Å, none at 5.34 Å and all at 5.92 Å), −41; all at 3.73 Å, half at 3.99 Å, all at 5.34 Å and none at 5.92 Å, −38; half at 3.73 Å, half at 3.99 Å, none at 5.34 Å and all at 5.92 Å, −32; half at 3.73 Å, half at 3.99 Å, all at 5.34 Å and none at 5.92 Å, −31; all at 3.73 Å, all at 3.99 Å, none at 5.34 Å and none at 5.92 Å, −30; parallel, 0. With each relaxed and with the full k-points, this state lies 51 meV per Mn below parallel spins. The list leaves out further states, from −28 up. In the list, the state at 0 is a metal.", "This order shifts atoms by up to 0.04 Å, which is averaged out in the structure above. Before that averaging, Mn has 6 O (4 at 1.93 to 1.95 and 2 at 2.22 to 2.29 Å).", "Band gap (rVV10): 0.60 eV, indirect. The least direct gap is 0.71 eV. That is in the zone of the magnetic cell, which is twice as large as the crystal's primitive cell and folds its bands."]}, "run_times": {"this_calculation": ["VASP, rVV10 single point, 25 runs (spin-polarised): from 79 s (20 atoms, 24 k-points, light settings) to 16 min (40 atoms, 48 k-points) on 32 vCPUs, summing to 2.0 h.", "The learned potential PET-OMat, finite-difference Hessian to precondition DFT's relaxation, 5 runs: from 5 s (20 atoms) to 7 s (40 atoms) on 4 vCPUs (AMD EPYC), summing to 29 s.", "VASP, rVV10 relaxation, 5 runs (spin-polarised, 4 steps): from 3.4 min (20 atoms, 48 k-points) to 25 min (40 atoms, 24 k-points) on 32 vCPUs (AMD EPYC), summing to 64 min.", "VASP, rVV10 single point with band energies (40 atoms, 48 k-points, bands at 97 k-points, spin-polarised): 59 min on 32 vCPUs (AMD EPYC).", "Together these used 131 vCPU-hours."]}}